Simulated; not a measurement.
{"step": "I2* → 2 I*", "face": "θ-CuAl₂(001)", "about": "Part of a network of reactions for the thermal atomic layer deposition of CuAl2 on itself. The slab was cut from the crystal at rev-vdW-DF2's lattice (a = 6.044, c = 4.870 Å), and is 7.1 Å thick, with its lowest 55% of atoms held and Al outermost. In rev-vdW-DF2 it had the lowest surface energy of 29 endings of 9 low-index faces that aren't polar, each in its smallest cell, at chemical potentials midway between those of the film's equilibria with its two neighbouring solids. In rev-vdW-DF2's tests of this slab with Cl, CO and an adatom, a finer k-mesh than the energies' moved an energy of adsorption by up to 0.07 eV (5.8%), a wider cell (where the site was the same) by 0.02 eV (1.8%), and more held layers by 0.10 eV (8.0%), where the percentages are of those energies' mean size. The film is taken to be this form of the crystal, though it may grow in another, or be amorphous.", "method": "Plane-wave PAW DFT in our DFT code. rev-vdW-DF2 made the structures and vibrations, from starts that learned potentials proposed, and r²SCAN+rVV10, optB88-vdW and RPBE are single points on those structures. optB88-vdW is close kin to rev-vdW-DF2, so their agreement shows little, and RPBE has no dispersion, so it binds large fragments too weakly. A star marks what is adsorbed. Each fragment is alone in its cell on a clean face, where a film that grows is crowded and rough. Energies are electronic, with no zero-point energy unless they say so. The slab is Al64Cu24, with its lowest 48 atoms held, in a cell of 1.46 nm² by 25 Å, with a dipole correction. Its k-mesh is 3×3 for structures and 3×3 for energies, which are extrapolated from a Gaussian smearing of 0.2 eV. Each energy had a search for lower electronic states. rev-vdW-DF2's also tested for a magnet, and the other methods have spin only where it found one. Wavenumbers are with the slab held still, so by the reduced mass the stretch of a bond to one of its atoms is too low, by up to about half where that atom is much the lighter. Reactants and products are each at their lowest found, and apart, from runs that aren't among those timed here. Free molecules and solids were relaxed in rev-vdW-DF2 too, in cells and meshes of their own, and each method has one cutoff for them and the slab. Atoms count as bonded within 1.22 times the sum of their covalent radii plus 0.1 Å, and hollows of different stacking aren't told apart.", "search": "The learned potential PET-MAD began 18 scans and 40 guesses with the bonds half made, and refined the lowest, which it also tried at 24 other places. Another learned potential climbed from 32 copies of the lowest tops. DFT tried 3 of the lowest paths, and a lower one may exist. Moves between sites and conformers are taken to be faster than the step. One calculator jumped between all these structures, which is the likely cause of any warning on its trajectory's energy.", "known_errors": ["Against 15 barriers of small molecules on Ru, Rh, Ir and NiAl, derived from measurements (three are those of functionals that match molecular beams, one of them RPBE), the mean absolute error was 0.41 eV (46% of the mean size) in rev-vdW-DF2, 0.50 (55%) in r²SCAN+rVV10, 0.35 (39%) in optB88-vdW and 0.16 (18%) in RPBE. On average rev-vdW-DF2 put the 7 from the gas 0.56 eV (77%) too low, the 5 splittings on the surface 0.29 eV (31%) too low and the 3 recombinations 0.28 eV (22%) too high. In rev-vdW-DF2, 29 differences between them of over 0.2 eV (0.87 on average) were 58% off, and 86% had the right sign. So rev-vdW-DF2 missed our pass mark (0.2 eV and 25%, with differences under 50% off and 85% right in sign). RPBE met it. Trends between faces are barely tested. No measured case had a halogen, a precursor or a large ligand, or was on Mo or a silicide.", "A random 162 steps were searched again on PET-MAD alone, about three times as hard and from another seed. In rev-vdW-DF2 its top was over 0.1 eV lower (about 14% of a typical barrier) in 24, and that much higher in 11. Only 10 of the lower ones were converged saddles that lead to the products, and those were at most 0.5 eV lower.", "As a test of the program alone, VASP made r²SCAN+rVV10 single points on the same structures for 1099 steps of smaller fragments without spin. Its barriers differed from our DFT code's by a mean 0.004 eV (0.6% of their mean size), and by at most 0.03."], "outcome": "On the lowest proposed path DFT couldn't converge this step's saddle, so the barrier is only an estimate, which may be too high or too low. The top is no stationary point: DFT relaxed it with its reacting coordinates held where PET-MAD's path was highest, and with springs on any other bond within the adsorbate that was about to part. ", "in_rev-vdW-DF2": {"apart": {"I*": "I to 2 Al"}, "at_the_top": {"bonds_to_the_slab_Å": {"I2–Al(s)": [2.73, 2.82]}, "own_bonds_Å": {"I1–I2": 3.14}, "bader_charge_e": -1.0, "bader_charges_e": {"I1": -0.43, "I2": -0.57}, "work_function_eV": {"clean": 4.06, "with_it": 5.5}, "largest_move_of_a_slab_atom_Å": 0.14, "wavenumbers_cm-1": "6i 2i 42 52 74 122", "structure_Å": "I1 0.00 0.00 5.17; I2 -0.22 1.35 2.34; Al(s) 0.90 0.61 -0.03; Al(s) -1.12 2.64 -0.01"}}, "notes": ["I2* has no energy, as it relaxed to 2 I*.", "No barrier was sought between the gas and its adsorbed state."], "run_times": ["a search for a fragment's poses with the learned potential PET-MAD (90 atoms): 208 s on 16 vCPUs (AMD EPYC).", "a search for a step's saddles with the learned potential PET-MAD (90 atoms): 1,477 s on 16 vCPUs (AMD EPYC).", "rev-vdW-DF2 search for a saddle and its ends in our DFT code, with the learned potential PET-MAD choosing the steps (90 atoms): 4,949 s on 16 vCPUs (AMD EPYC).", "rev-vdW-DF2 relaxation of a slab in our DFT code (88 atoms): 45 s on 16 vCPUs (AMD EPYC).", "rev-vdW-DF2 single point on a slab in our DFT code, with a search for lower electronic states, 3 runs (88 to 90 atoms): 29 to 381 s each on 16 vCPUs (AMD EPYC).", "r²SCAN+rVV10 single point on a slab in our DFT code, with a search for lower electronic states, 2 runs (88 to 90 atoms): 112 to 241 s each on 16 vCPUs (AMD EPYC).", "optB88-vdW single point on a slab in our DFT code, with a search for lower electronic states, 2 runs (88 to 90 atoms): 32 to 55 s each on 16 vCPUs (AMD EPYC).", "RPBE single point on a slab in our DFT code, with a search for lower electronic states, 2 runs (88 to 90 atoms): 34 to 48 s each on 16 vCPUs (AMD EPYC).", "searches for saddles and their ends with a learned potential, and not DFT (90 atoms): 32 s on one shared H100.", "rev-vdW-DF2 force constants of an adsorbate by finite differences in our DFT code (90 atoms): 328 s on 16 vCPUs (AMD EPYC)."]}